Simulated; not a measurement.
{"formula": "YbRuIrGe2", "space_group": "I-4m2", "property": "Mössbauer parameters", "of": {"nucleus": "193Ir"}, "method": {"name": "r²SCAN", "program": "dft", "known_error": "These runs use the DFT code's usual PAW data, as the ground state did."}, "notes": ["The hyperfine field rests on the calculated magnetic order, leaves out its orbital and dipolar parts, which can be as large, and isn't given as a value. It has hardly been tested at this nucleus, and may be several times off.", "Spin–orbit coupling is left out, which can move the gradients at and beside Yb and Ir. In our tests it moved some heavy elements' by next to nothing, and Bi's in Bi₂Se₃ by over half.", "The gradients are those of the magnetic state, whose order, uneven filling of the orbitals or slight distortion can give a site a gradient or an asymmetry that the structure's symmetry forbids.", "The remaining notes are on the crystal's structure and ground state.", "r²SCAN binds trivalent Yb too weakly, by about 0.6 eV for each Yb atom beyond its usual error, and divalent YbCl₂ by 0.4, in our tests against measurement. It also puts Yb's filled 4f levels too high, which narrows the gap of a compound of divalent Yb or closes it."], "caution": "The crystal's structure or ground state is in some doubt; see the notes after the results.", "structure": {"cell": {"a": 4.194, "c": 10.026}, "sites": [["Yb", "2a", 0, 0, 0], ["Ru", "2c", 0, 0.5, 0.25], ["Ir", "2d", 0, 0.5, 0.75], ["Ge", "4e", 0, 0, 0.3726]], "relaxed_in": "r²SCAN", "starting_structure": "a calculated one from the Open Quantum Materials Database"}, "values": {"sites": {"Ir": {"isomer_shift_mm_per_s": -0.5, "quadrupole_splitting_mm_per_s": 1.85, "Vzz_1e21_V_per_m2": 12.0, "asymmetry": 0, "Vzz_axis": "along c", "contact_hyperfine_field_T": null}}}, "ground_state": {"method": "r²SCAN", "program": "dft", "energy_above_hull_meV_per_atom": 0, "magnetic_order": "ferromagnetic", "kind_of_order_is_decided_in_this_method": false}, "notes_on_the_results": {"notes": ["The parameters are for atoms at rest. Velocities are for the γ ray of 73 keV. The splitting has the sign of eQVzz, for the ground level's tabulated quadrupole moment Q of +751 mb (Stone, IAEA, INDC(NDS)-0833, 2021).", "At Ir the calculation gives a contact hyperfine field of −1.5 T, counted as positive along the crystal's net spin moment.", "By Löwdin's projections in the DFT code, Ir's d orbitals hold 8.10 electrons, and dxy + dx²−y² − (dxz + dyz)/2 − dz² is −0.14, with z along the axis of Vzz. These counts move charge from anions to cations, so they compare only between sites with like neighbours, and to about 0.03 electron. A positive imbalance makes Vzz more positive, but uneven p orbitals, which aren't counted, often outweigh it.", "The isomer shift is against Ir metal, from the density at the nucleus by a straight line that is fitted to the measured shifts of 7 sites. So few sites make the known error itself unsure, and five of them are complex ions, which we calculated in salts of our own choice.", "The remaining notes are on the crystal's structure and ground state.", "The magnetic order is undecided, since the lowest states are too close to rank with confidence. DFT often gives a metal weak moments that the real one lacks, so this one's may not be real.", "Spin–orbit coupling takes the ground state's density of states at the Fermi level from 0.79 to 1.30 per eV per atom. So large a change may come from a sharp peak, and is then unreliable."]}, "run_times": {"this_property": ["r²SCAN single point with electric field gradients (5 atoms, 4,608 k-points, spin-polarised): 8.0 min on 4 vCPUs (Intel Xeon).", "r²SCAN single point with electric field gradients on a coarser k-mesh as a check (5 atoms, 2,025 k-points, spin-polarised): 2.1 min on 4 vCPUs (Intel Xeon).", "r²SCAN single point (5 atoms, 1,152 k-points, spin-polarised): 8.7 min on 4 vCPUs (Intel Xeon).", "Together these used 75 vCPU-minutes."]}}